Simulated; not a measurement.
{"formula": "FeIr2Pt", "space_group": "P2/m", "property": "Bader charges", "method": {"name": "r²SCAN, with Bader's analysis of the density", "program": "our DFT code", "known_error": "In our tests on over 100 crystals, our DFT code's and VASP's mean charges of an element differed by 0.01 e in the median, and by about 0.3 e at most, in perchlorates, where our DFT code's match a calculation with all the electrons."}, "notes": ["Sites are numbered by element in the order of the structure's list, and are given only where an element's atoms differ by 0.05 e or more.", "A Bader charge is not an oxidation state: in a salt it's usually smaller, and in an alloy it also counts how the atoms share the space.", "Our own script averages the atoms' charges, and gives any maximum of the density on a bond between two like atoms of a non-metal or metalloid to those atoms.", "Electrons between the atoms, as in an electride, count as an atom's unless the density has a maximum there.", "The values leave out spin–orbit coupling.", "The remaining notes are on the crystal's structure and ground state.", "r²SCAN puts the magnetic metals Cr, Fe and Co too low in energy beside many of their compounds, so one that has been made can seem unstable, most of all where that element is among its competing phases.", "r²SCAN can give a metal moments that are too large, or that the real one lacks, and can choose the wrong order."], "caution": "The crystal's structure or ground state is in some doubt; see the notes after the results.", "values": {"mean_charges_e": {"Fe": 0.86, "Ir": -0.23, "Pt": -0.4}, "charges_of_unlike_sites_e": {"Ir1": -0.34, "Ir2": -0.13}, "mean_basin_volumes_Å3": {"Fe": 9.7, "Ir": 15.4, "Pt": 15.8}}, "structure": {"cell": {"a": 4.7, "b": 2.72, "c": 4.666, "beta": 109.2}, "sites": [["Fe", "1a", 0, 0, 0], ["Ir", "1f", 0, 0.5, 0.5], ["Ir", "1g", 0.5, 0, 0.5], ["Pt", "1e", 0.5, 0.5, 0]], "relaxed_in": "r²SCAN", "starting_structure": "a calculated one from the Alexandria database"}, "ground_state": {"method": "r²SCAN", "program": "our DFT code", "energy_above_hull_meV_per_atom": 51, "magnetic_order": "antiferromagnetic"}, "notes_on_the_results": {"notes": ["The remaining notes are on the crystal's structure and ground state.", "In its magnetic order, a distortion shifts atoms by up to 0.02 Å, which is averaged out in the structure that is given."]}, "run_times": {"this_property": ["Our DFT code, r²SCAN single point with Bader charges (16 atoms, 864 k-points, spin-polarised): 3.2 min on 16 vCPUs (Intel Xeon)."]}}